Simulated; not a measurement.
{"formula": "CePu2H8", "space_group": "Immm", "property": "Bader charges", "method": {"name": "r²SCAN, with Bader's analysis of the density", "program": "our DFT code", "known_error": "In our tests on over 100 crystals, our DFT code's and VASP's mean charges of an element differed by 0.01 e in the median, and by about 0.3 e at most, in perchlorates, where our DFT code's match a calculation with all the electrons."}, "notes": ["Sites are numbered by element in the order of the structure's list, and are given only where an element's atoms differ by 0.05 e or more.", "A Bader charge is not an oxidation state: in a salt it's usually smaller, and in an alloy it also counts how the atoms share the space.", "Our own script averages the atoms' charges, and gives any maximum of the density on a bond between two like atoms of a non-metal or metalloid to those atoms.", "Electrons between the atoms, as in an electride, count as an atom's unless the density has a maximum there.", "The values leave out spin–orbit coupling.", "The remaining notes are on the crystal's structure and ground state.", "r²SCAN leaves the 4f electron of trivalent Ce at the Fermi level, which can make an insulator a metal. A partly filled 4f shell has several states in r²SCAN, and a calculation can end in one that is up to 0.1 eV per atom above the lowest.", "A partly filled 5f shell has several states in r²SCAN, and a calculation can end in one that is up to 0.1 eV per atom above the lowest, with another gap and another ranking of the magnetic orders. In our tests, r²SCAN's volumes for metals with moments on plutonium ran from 6% too small to 10% too large.", "The ground state's moments on plutonium are the spins alone, without the orbital moments that spin–orbit coupling brings. The real moments on plutonium, and their order, may be quite different, and in many such metals they vanish.", "DFT can miss strong correlation in the 5f bands of plutonium, so the real states at the Fermi level may be quite different.", "r²SCAN can give a metal moments that are too large, or that the real one lacks, and can choose the wrong order."], "values": {"mean_charges_e": {"Ce": 1.75, "Pu": 1.61, "H": -0.62}, "charges_of_unlike_sites_e": {"H1": -0.65, "H2": -0.56, "H3": -0.64}, "mean_basin_volumes_Å3": {"Ce": 19.3, "Pu": 19.7, "H": 7.3}}, "structure": {"cell": {"a": 3.796, "b": 5.425, "c": 11.376}, "sites": [["Ce", "2a", 0, 0, 0], ["Pu", "4i", 0, 0, 0.3234], ["H", "4h", 0, 0.2194, 0.5], ["H", "4j", 0.5, 0, 0.1672], ["H", "8l", 0, 0.267, 0.16]], "relaxed_in": "r²SCAN", "starting_structure": "a calculated one from the Alexandria database"}, "ground_state": {"method": "r²SCAN", "program": "our DFT code", "energy_above_hull_meV_per_atom": 2, "magnetic_order": "antiferromagnetic"}, "notes_on_the_results": {"notes": ["The remaining notes are on the crystal's structure and ground state.", "Spin–orbit coupling takes the ground state's density of states at the Fermi level from 0.26 to 0.47 per eV per atom."]}, "run_times": {"this_property": ["Our DFT code, r²SCAN single point with Bader charges (22 atoms, 378 k-points, spin-polarised): 2.3 min on 16 vCPUs (Intel Xeon)."]}}